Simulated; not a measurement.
{"formula": "Gd(SeO3)Cl", "space_group": "Pnma", "property": "phonon spectrum", "method": {"name": "harmonic phonons by finite displacements in r²SCAN", "program": "The DFT code for the forces and phonopy 4.13 for the interpolation, with our own scripts for the force constants and sums", "known_error": "In our tests of r²SCAN on magnetic insulators, mostly with a U, the highest optical frequency at Γ, without any longitudinal shift, was typically 1% from the measured one and at worst 35% (17 crystals), and the entropy, which lacks the spins' part, up to 22% too low (4)."}, "notes": ["The force constants are from frozen waves at 8 distinct wavevectors, on a superlattice that is at least 14 Å across.", "The LO–TO splitting is from Born charges and ε∞ found by perturbation theory with PBEsol, on the crystal as relaxed in PBEsol, so the longitudinal modes and the highest frequency are less sure than the rest.", "The optical frequencies at Γ are without the shift of the longitudinal modes.", "The sums over the modes are given whether or not the crystal survives to each temperature, and leave out anharmonicity, thermal expansion and the spins' part.", "An instability between the calculated wavevectors could be missed, as could a weak one to a uniform strain.", "The Debye temperature is that of a Debye spectrum with the same mean frequency, and can lie far from the usual one, which rests on the sound waves.", "The dispersion's lines are in the reciprocal axes of the conventional cell, and run from Γ up to the wave that doubles the primitive cell. A point with * is interpolated, which is least sure for the lowest branches, and can make a real mode imaginary. At ζ = 0 the longitudinal modes have their shift for that direction.", "Wavevectors q are in the reciprocal axes of the conventional cell.", "The remaining notes are on the crystal's structure and ground state.", "The gap in r²SCAN is typically 20 to 30% too narrow, by our tests.", "r²SCAN can choose the wrong magnetic order, or give one to a crystal that really has none."], "caution": "The crystal's structure or ground state is in some doubt; see the notes after the results.", "structure": {"cell": {"a": 7.345, "b": 7.043, "c": 8.9}, "sites": [["Gd", "4c", 0.1072, 0.25, 0.0389], ["Se", "4c", 0.2122, 0.25, 0.6318], ["Cl", "4c", 0.4416, 0.25, 0.1828], ["O", "4c", 0.2514, 0.25, 0.817], ["O", "8d", 0.1425, 0.5745, 0.0693]], "relaxed_in": "r²SCAN", "starting_structure": "a calculated one from the Materials Project"}, "values": {"has_imaginary_modes": false, "highest_frequency_cm-1": 897, "optical_frequencies_at_gamma_cm-1": [37, 55, 59, 63, 64, 65, 65, 74, 79, 81, 89, 93, 93, 102, 103, 105, 106, 106, 116, 127, 136, 138, 141, 147, 152, 154, 173, 173, 180, 188, 191, 197, 204, 208, 218, 219, 224, 225, 229, 240, 245, 274, 284, 286, 288, 324, 337, 338, 339, 415, 426, 430, 431, 482, 501, 502, 516, 643, 643, 689, 692, 719, 747, 770, 818, 851, 861, 864, 867], "highest_longitudinal_frequency_at_gamma_cm-1": 897, "frequencies_at_zone_boundary_cm-1": {"q = (1/2, 0, 0)": [24, 24, 45, 45, 54, 54, 63, 63, 70, 70, 71, 71, 90, 90, 94, 94, 103, 103, 116, 116, 121, 121, 131, 131, 140, 140, 140, 140, 158, 158, 179, 179, 184, 184, 204, 204, 215, 215, 224, 224, 229, 229, 256, 256, 279, 279, 288, 288, 329, 329, 340, 340, 425, 425, 436, 436, 489, 489, 528, 528, 644, 644, 691, 691, 731, 731, 804, 804, 858, 858, 864, 864], "q = (1/2, 0, 1/2)": [26, 26, 34, 34, 65, 65, 69, 69, 72, 72, 78, 78, 83, 83, 96, 96, 100, 100, 103, 103, 117, 117, 123, 123, 148, 148, 151, 151, 158, 158, 181, 181, 184, 184, 203, 203, 219, 219, 222, 222, 235, 235, 242, 242, 282, 282, 286, 286, 330, 330, 338, 338, 427, 427, 431, 431, 493, 493, 513, 513, 644, 644, 691, 691, 746, 746, 796, 796, 864, 864, 867, 867], "q = (0, 0, 1/2)": [29, 29, 46, 46, 64, 64, 65, 65, 74, 74, 77, 77, 89, 89, 94, 94, 96, 96, 99, 99, 118, 118, 133, 133, 134, 134, 140, 140, 158, 158, 179, 179, 186, 186, 202, 202, 219, 219, 226, 226, 239, 239, 260, 260, 277, 277, 289, 289, 329, 329, 340, 340, 419, 419, 431, 431, 488, 488, 514, 514, 643, 643, 691, 691, 753, 753, 800, 800, 859, 859, 886, 886], "q = (0, 1/2, 0)": [40, 40, 44, 44, 54, 54, 68, 68, 77, 77, 85, 85, 102, 102, 102, 102, 105, 105, 125, 125, 128, 128, 129, 129, 134, 134, 141, 141, 151, 151, 165, 165, 204, 204, 204, 204, 217, 217, 219, 219, 221, 221, 232, 232, 286, 286, 297, 297, 335, 335, 347, 347, 420, 420, 430, 430, 488, 488, 503, 503, 681, 681, 730, 730, 763, 763, 772, 772, 855, 855, 863, 863], "q = (0, 1/2, 1/2)": [42, 42, 55, 55, 66, 66, 72, 72, 82, 82, 82, 82, 88, 88, 105, 105, 105, 105, 120, 120, 123, 123, 130, 130, 139, 139, 149, 149, 151, 151, 158, 158, 195, 195, 207, 207, 218, 218, 222, 222, 229, 229, 232, 232, 292, 292, 294, 294, 335, 335, 346, 346, 417, 417, 431, 431, 487, 487, 504, 504, 685, 685, 715, 715, 746, 746, 785, 785, 855, 855, 878, 878], "q = (1/2, 1/2, 1/2)": [52, 52, 52, 52, 63, 63, 63, 63, 84, 84, 84, 84, 95, 95, 95, 95, 118, 118, 118, 118, 130, 130, 130, 130, 135, 135, 135, 135, 161, 161, 161, 161, 206, 206, 206, 206, 216, 216, 216, 216, 228, 228, 228, 228, 292, 292, 292, 292, 340, 340, 340, 340, 427, 427, 427, 427, 496, 496, 496, 496, 695, 695, 695, 695, 768, 768, 768, 768, 863, 863, 863, 863], "q = (1/2, 1/2, 0)": [55, 55, 55, 55, 60, 60, 60, 60, 83, 83, 83, 83, 108, 108, 108, 108, 115, 115, 115, 115, 123, 123, 123, 123, 141, 141, 141, 141, 156, 156, 156, 156, 202, 202, 202, 202, 217, 217, 217, 217, 231, 231, 231, 231, 292, 292, 292, 292, 340, 340, 340, 340, 428, 428, 428, 428, 497, 497, 497, 497, 697, 697, 697, 697, 768, 768, 768, 768, 859, 859, 859, 859]}, "dispersion_cm-1": {"(ζ, 0, 0)": {"ζ = 0": [0, 0, 0, 37, 55, 59, 63, 64, 65, 65, 74, 81, 88, 89, 93, 93, 102, 103, 105, 106, 107, 115, 127, 136, 138, 141, 147, 152, 154, 173, 173, 180, 188, 191, 204, 208, 210, 218, 219, 224, 225, 240, 245, 260, 274, 284, 286, 288, 324, 337, 338, 339, 415, 430, 431, 443, 482, 501, 516, 537, 643, 643, 689, 692, 719, 747, 788, 818, 852, 861, 864, 867], "ζ = 1/4*": [12, 29, 30, 34, 57, 58, 63, 63, 63, 68, 73, 79, 85, 90, 92, 96, 101, 109, 111, 112, 113, 115, 133, 135, 138, 139, 141, 147, 154, 168, 173, 181, 186, 188, 204, 209, 211, 217, 222, 224, 225, 235, 250, 259, 275, 283, 286, 289, 325, 333, 339, 339, 418, 429, 433, 441, 484, 496, 520, 534, 643, 643, 690, 692, 723, 742, 793, 814, 853, 862, 864, 865], "ζ = 1/2": [24, 24, 45, 45, 54, 54, 63, 63, 70, 70, 71, 71, 90, 90, 94, 94, 103, 103, 116, 116, 121, 121, 131, 131, 140, 140, 140, 140, 158, 158, 179, 179, 184, 184, 204, 204, 215, 215, 224, 224, 229, 229, 256, 256, 279, 279, 288, 288, 329, 329, 340, 340, 425, 425, 436, 436, 489, 489, 528, 528, 644, 644, 691, 691, 731, 731, 804, 804, 858, 858, 864, 864]}, "(0, ζ, 0)": {"ζ = 0": [0, 0, 0, 37, 55, 59, 63, 64, 65, 65, 74, 79, 81, 89, 93, 102, 103, 105, 106, 106, 106, 115, 127, 136, 138, 141, 147, 152, 169, 173, 173, 180, 188, 191, 197, 204, 208, 218, 219, 224, 225, 229, 240, 245, 274, 284, 288, 309, 324, 338, 339, 347, 415, 426, 430, 431, 482, 501, 502, 516, 643, 689, 692, 719, 747, 752, 770, 818, 851, 861, 864, 867], "ζ = 1/4*": [18, 22, 49, 55, 59, 61, 63, 67, 73, 73, 75, 80, 83, 97, 102, 104, 105, 105, 106, 108, 115, 121, 123, 135, 136, 139, 146, 153, 155, 168, 171, 172, 191, 197, 202, 205, 213, 219, 219, 222, 223, 225, 233, 240, 280, 287, 291, 305, 328, 339, 341, 348, 416, 424, 430, 431, 483, 496, 501, 510, 657, 695, 706, 731, 744, 756, 768, 806, 851, 861, 862, 865], "ζ = 1/2": [40, 40, 44, 44, 54, 54, 68, 68, 77, 77, 85, 85, 102, 102, 102, 102, 105, 105, 125, 125, 128, 128, 129, 129, 134, 134, 141, 141, 151, 151, 165, 165, 204, 204, 204, 204, 217, 217, 219, 219, 221, 221, 232, 232, 286, 286, 297, 297, 335, 335, 347, 347, 420, 420, 430, 430, 488, 488, 503, 503, 681, 681, 730, 730, 763, 763, 772, 772, 855, 855, 863, 863]}, "(0, 0, ζ)": {"ζ = 0": [0, 0, 0, 37, 55, 59, 64, 65, 65, 65, 74, 79, 81, 89, 93, 93, 102, 103, 105, 106, 106, 115, 127, 138, 138, 141, 147, 152, 154, 173, 173, 180, 188, 191, 197, 206, 218, 219, 224, 225, 229, 240, 244, 274, 275, 284, 286, 288, 324, 337, 338, 339, 415, 426, 431, 431, 482, 501, 502, 521, 643, 643, 689, 692, 747, 770, 778, 818, 851, 864, 867, 897], "ζ = 1/4*": [17, 25, 35, 44, 58, 64, 64, 65, 68, 70, 74, 77, 83, 87, 92, 94, 94, 97, 104, 113, 117, 119, 121, 134, 136, 139, 144, 149, 155, 166, 173, 183, 187, 188, 198, 205, 218, 220, 225, 226, 232, 243, 247, 271, 275, 281, 288, 289, 326, 333, 338, 340, 416, 424, 431, 432, 484, 495, 508, 519, 643, 643, 690, 692, 748, 764, 786, 813, 854, 863, 874, 895], "ζ = 1/2": [29, 29, 46, 46, 64, 64, 65, 65, 74, 74, 77, 77, 89, 89, 94, 94, 96, 96, 99, 99, 118, 118, 133, 133, 134, 134, 140, 140, 158, 158, 179, 179, 186, 186, 202, 202, 219, 219, 226, 226, 239, 239, 260, 260, 277, 277, 289, 289, 329, 329, 340, 340, 419, 419, 431, 431, 488, 488, 514, 514, 643, 643, 691, 691, 753, 753, 800, 800, 859, 859, 886, 886]}}, "density_of_states": {"bin_width_cm-1": 50, "percent_of_modes": [4, 18, 17, 8, 14, 6, 6, 0, 6, 3, 3, 0, 1, 3, 3, 3, 1, 6]}, "mean_frequency_cm-1": 297, "mean_frequency_by_element_cm-1": {"Gd": 129, "Se": 256, "Cl": 138, "O": 419}, "debye_temperature_of_the_mean_frequency_K": 569, "widest_gap_cm-1": 106, "branch_groups": [{"branches": 48, "range_cm-1": [0, 309], "kinetic_energy_percent": {"O": 32, "Cl": 25, "Gd": 25, "Se": 18}}, {"branches": 4, "range_cm-1": [324, 348], "kinetic_energy_percent": {"O": 90}}, {"branches": 4, "range_cm-1": [415, 443], "kinetic_energy_percent": {"O": 78, "Se": 20}}, {"branches": 4, "range_cm-1": [482, 537], "kinetic_energy_percent": {"O": 83, "Se": 17}}, {"branches": 8, "range_cm-1": [643, 818], "kinetic_energy_percent": {"O": 86, "Se": 14}}, {"branches": 4, "range_cm-1": [851, 897], "kinetic_energy_percent": {"O": 90}}], "zero_point_energy_meV_per_atom": 55.2, "vibrational_free_energy_meV_per_atom": {"50 K": 55, "100 K": 51, "200 K": 35, "298 K": 11, "600 K": -102, "1000 K": -307}, "vibrational_entropy_J_per_K_mol_atoms": {"50 K": 3.6, "100 K": 9.8, "200 K": 20.1, "298 K": 27.6, "600 K": 43.0, "1000 K": 55.2}, "isochoric_heat_capacity_J_per_K_mol_atoms": {"50 K": 6.2, "100 K": 11.9, "200 K": 17.5, "298 K": 20.3, "600 K": 23.4, "1000 K": 24.3}, "isochoric_specific_heat_at_298_K_J_per_g_K": 0.38, "mean_on_site_force_constant_N_per_m": {"Gd": 203, "Se": 544, "Cl": 52, "O": 229}, "rms_displacement_along_one_axis_at_298_K_Å": {"Gd": 0.094, "Se": 0.103, "Cl": 0.161, "O": 0.132}, "rms_displacement_along_one_axis_at_0_K_Å": {"Gd": 0.034, "Se": 0.041, "Cl": 0.068, "O": 0.067}, "rms_displacement_by_axis_at_298_K_Å": {"Gd": {"a": 0.108, "b": 0.084, "c": 0.088}, "Se": {"a": 0.104, "b": 0.102, "c": 0.104}, "Cl": {"a": 0.135, "b": 0.209, "c": 0.126}, "O": {"a": 0.145, "b": 0.117, "c": 0.132}}}, "ground_state": {"method": "r²SCAN", "program": "dft", "energy_above_hull_meV_per_atom": 0, "magnetic_order": "antiferromagnetic", "kind_of_order_is_decided_in_this_method": false}, "notes_on_the_results": {"notes": ["The zone's boundary is listed only where a wave doubles the cell. The softest mode there has 48% of its kinetic energy on Gd, 26% on Se, 14% on O and 12% on Cl, and moves the atoms mostly along b.", "The forces are those of its calculated antiferromagnetic order at 0 K.", "The remaining notes are on the crystal's structure and ground state.", "The magnetic order is undecided, since the lowest states are too close to rank with confidence."]}, "run_times": {"this_property": ["r²SCAN single point, 92 runs (spin-polarised): from 22 s (24 atoms, 32 k-points) to 72 s (48 atoms, 16 k-points) on 16 vCPUs (AMD EPYC), summing to 73 min.", "PBEsol single point (24 atoms, 24 k-points, spin-polarised): 23 s on 4 vCPUs (AMD EPYC).", "PBEsol single point (24 atoms, 96 k-points, spin-polarised): 20 s on 16 vCPUs (AMD EPYC).", "PBEsol relaxation (24 atoms, 24 k-points, spin-polarised, 7 steps): 26 s on 16 vCPUs (AMD EPYC).", "PBEsol single point with band energies, 3 runs (24 atoms, 96 k-points, spin-polarised): from 22 s (bands at 17 k-points) to 38 s (bands at 69 k-points) on 16 vCPUs (AMD EPYC), summing to 90 s.", "PBEsol DFPT permittivity and Born charges with their ground state (24 atoms, 24 k-points, further k-points of its own for the field's response, spin-polarised): 77 s on 16 vCPUs (AMD EPYC).", "phonopy, phonon spectrum and thermal properties from given force constants (24 atoms): 4 s on 4 vCPUs (AMD EPYC).", "phonopy, phonon density of states from given force constants (24 atoms): 2 s on 4 vCPUs (AMD EPYC).", "phonopy, phonon dispersion from given force constants (24 atoms): 2 s on 4 vCPUs (AMD EPYC).", "Together these used 20 vCPU-hours."]}}